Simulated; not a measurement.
{"formula": "Sr2CaPt7Si2", "space_group": "R-3m", "property": "relaxed structure and formation energy", "method": {"name": "r²SCAN", "program": "our DFT code", "known_error": "On alloys and other crystals with few anions or none in our tests, it missed measured formation enthalpies by 0.05 eV per atom and volumes by 1.5% on average. Its competing phases and elements may have used any of our builds. Put on one zero, their energies agreed within 0.13 meV per atom in nine of ten, but about one magnetic run in fifty ended in another state."}, "notes": ["A learned potential took the relaxation's first steps, and DFT finished it. No distortion of lower symmetry was looked for, except any that an order of spins or orbitals brings, so the crystal may be unstable against one.", "The values with spin–orbit coupling rest on a further run, with no atom moved. All the others leave it out. In our tests on six compounds, our DFT code and VASP differed by 0.01 eV per atom on average in the coupling's effect on the formation energy.", "The hull is built from a list of measured and predicted phases of these elements, in the same method. Most of those were relaxed by a learned potential and then loosely by DFT, which in a few left the potential's cell as it was.", "In our tests the cohesive energies of 22 transition metals missed by 0.4 eV per atom on average, and a compound carries its elements' errors in proportion.", "The states at the Fermi level are averaged over about 0.1 eV.", "A label such as Pt1 counts that element's sites, in the structure's order.", "The formation energy is relative to fcc Sr (ferromagnetic in r²SCAN, unlike the real metal; the moments lower that metal by about 8 meV per Sr atom), fcc Ca, fcc Pt and diamond Si.", "Our list of phases has no other structure of this formula, so none was compared."], "values": {"formation_energy_eV_per_atom": -0.998, "energy_above_hull_meV_per_atom": 10, "cohesive_energy_eV_per_atom": 5.56, "band_gap_eV": 0.0, "states_at_fermi_level_per_eV_per_atom": 0.33, "unenhanced_sommerfeld_coefficient_mJ_per_K2_per_mol_of_atoms": 0.78, "density_g_per_cm3": 12.12, "volume_Å3_per_atom": 18.69, "magnetic_order": "none", "formation_energy_with_spin_orbit_eV_per_atom": -0.965, "band_gap_with_spin_orbit_eV": 0.0, "states_at_fermi_level_with_spin_orbit_per_eV_per_atom": 0.35, "dimensions_of_bonding": 3, "is_polar": false, "nearest_neighbours_Å": {"Pt–Si": 2.38, "Pt–Pt": 2.78, "Ca–Si": 3.24, "Sr–Pt": 3.29}, "neighbours": {"Sr": "12 Pt (6 at 3.29, 3 at 3.30 and 3 at 3.38 Å), 3 Sr at 3.47 Å and 1 Ca at 3.50 Å", "Ca": "6 Si at 3.24 Å, 12 Pt at 3.32 Å and 2 Sr at 3.50 Å", "Pt1": "6 Pt at 2.84 Å and 6 Sr at 3.30 Å [icosahedron]", "Pt2": "2 Si at 2.38 and 2.42 Å (85° apart), 5 Pt (2 at 2.78, 2 at 2.83 and 1 at 2.84 Å), 3 Sr (2 at 3.29 and 1 at 3.38 Å) and 2 Ca at 3.32 Å", "Si": "6 Pt (3 at 2.38 and 3 at 2.42 Å), 3 Ca at 3.24 Å and 3 Si at 3.24 Å"}, "lowest_mixture_of_other_formulas": [{"formula": "CaPt3Si", "space_group": "I4mm", "share_of_atoms": 0.417, "formation_energy_eV_per_atom": -1.016, "structure_is_by_analogy": true}, {"formula": "SrPt2Si", "space_group": "Cmcm", "share_of_atoms": 0.333, "formation_energy_eV_per_atom": -1.045, "structure_is_from": "our own calculations"}, {"formula": "SrPt2", "space_group": "Fd-3m", "share_of_atoms": 0.25, "formation_energy_eV_per_atom": -0.946, "structure_is_from": "the Materials Project"}], "energy_above_that_mixture_meV_per_atom": 10}, "structure": {"cell": {"a": 5.609, "c": 24.697}, "sites": [["Sr", "6c", 0, 0, 0.1416], ["Ca", "3a", 0, 0, 0], ["Pt", "3b", 0, 0, 0.5], ["Pt", "18h", 0.165, 0.835, 0.4052], ["Si", "6c", 0, 0, 0.3317]], "relaxed_in": "r²SCAN", "before_relaxation": {"source": "a guess, made by putting other elements into another crystal's structure, and relaxing or resizing it with learned potentials", "space_group": "R-3m", "cell": {"a": 5.606, "c": 24.686}, "sites": [["Sr", "6c", 0, 0, 0.1419], ["Ca", "3a", 0, 0, 0], ["Pt", "3b", 0, 0, 0.5], ["Pt", "18h", 0.1662, 0.8338, 0.4058], ["Si", "6c", 0, 0, 0.3325]]}}, "notes_on_the_results": {"notes": ["The relaxed crystal is itself among the listed phases, one built by analogy with a form of Sr₂CaPt₇B₂.", "No lower state came from starting with parallel spins."]}, "run_times": {"relaxation_and_ground_state": ["The learned potential PET-MAD, first guess at the structure, which DFT may not use (12 atoms): 19 s on 4 vCPUs (AMD EPYC).", "Our DFT code, r²SCAN single point, 5 runs (12 atoms): from 11 s (49 k-points, spin-polarised) to 20 s (196 k-points, spin-polarised, light settings) on 4 vCPUs (AMD EPYC), summing to 81 s.", "Our DFT code, r²SCAN relaxation, 2 runs (12 atoms): 10 s (196 k-points, 5 steps) and 13 s (392 k-points, 4 steps) on 16 vCPUs (AMD EPYC).", "Our DFT code, r²SCAN single point with band energies (12 atoms, 196 k-points, bands at 150 k-points): 12 s on 16 vCPUs (AMD EPYC).", "Our DFT code, r²SCAN single point with density of states (12 atoms, 108 k-points, 864-point k-mesh for the density of states): 10 s on 16 vCPUs (AMD EPYC).", "Our DFT code, r²SCAN+SOC single point with density of states (12 atoms, 108 k-points, 864-point k-mesh for the density of states): 27 s on 16 vCPUs (AMD EPYC).", "Together these used 26 vCPU-minutes."]}}